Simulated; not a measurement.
{"formula": "K3NaCr2O8", "space_group": "P-3m1", "property": "band gap under pressure", "method": {"name": "r²SCAN, from cells of slightly less and more volume with the shape and atoms relaxed, at 0 K", "program": "dft", "known_error": "In our tests of r²SCAN on nine mostly stiff crystals without moments, the gap's dE/d ln V was on average 1.0 eV from the measured one and its dE/dP 7 meV per GPa, though a soft crystal's error per GPa can be many times that."}, "notes": ["The remaining notes are on the crystal's structure and ground state.", "In a chromate or an alkali metal's vanadate, the gap in r²SCAN can be too wide, as four were by 15 to 23% in our tests."], "caution": "Some of these results are doubtful; see the notes after them.", "structure": {"cell": {"a": 5.814, "c": 7.478}, "sites": [["K", "1a", 0, 0, 0], ["K", "2d", "1/3", "2/3", 0.3386], ["Na", "1b", 0, 0, 0.5], ["Cr", "2d", "1/3", "2/3", 0.7762], ["O", "2d", "1/3", "2/3", 0.9928], ["O", "6i", 0.1802, 0.8198, 0.6983]], "relaxed_in": "r²SCAN", "starting_structure": "a measured one from the Crystallography Open Database"}, "values": {"gap_slope_with_pressure_meV_per_GPa": -7.0, "gap_slope_with_log_volume_eV": 0.24, "least_direct_gap_slope_with_log_volume_eV": -0.12, "hydrostatic_bulk_modulus_GPa": 34.6}, "ground_state": {"method": "r²SCAN", "program": "dft", "energy_above_hull_meV_per_atom": 0, "band_gap_eV": 3.32, "magnetic_order": "none"}, "notes_on_the_results": {"notes": ["With 2% less and more volume (steps of 0.02 in ln V), and the shape and atoms relaxed, the pressure changes by +0.73 and −0.66 GPa, which is a bulk modulus of 34.6 GPa. Each 1% of volume changes a by 0.35% and c by 0.29%.", "The r²SCAN gap changes by −5 meV when squeezed and by +5 meV when stretched, so dE/d ln V is 0.24 eV and dE/dP is −7.0 meV per GPa.", "The least direct gap changes by +3 meV when squeezed and by −2 meV when stretched, so its dE/d ln V is −0.12 eV and its dE/dP is 3.5 meV per GPa.", "A slope of under 1 eV in the volume is within the method's error, so even its sign is unsure."]}, "run_times": {"this_property": ["r²SCAN relaxation in a fixed cell, 5 runs (14 atoms, 240 k-points): from 9 s (2 steps) to 18 s (5 steps) on 16 vCPUs (AMD EPYC), summing to 60 s.", "r²SCAN single point with band energies, 3 runs (14 atoms, 48 k-points, bands at 35 k-points): 13 to 14 s each on 4 vCPUs (AMD EPYC), summing to 40 s.", "Together these used 19 vCPU-minutes."]}}